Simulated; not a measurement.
{"material": "amorphous La₀.₉Ca₀.₁O₁.₄₅ on GaN", "family": "amorphous insulators on GaN and silicon carbide", "design": {"channel": "GaN", "host": "La", "guest": "Ca", "share": 0.1, "nitrogen": 0}, "what": "one periodic stack of amorphous La₀.₉Ca₀.₁O₁.₄₅ and GaN(0001), with two interfaces", "formula": "Ca4Ga120La36H18N120O67", "method": "Quenched from the melt with the learned potential PET-MAD, and partly relaxed in r²SCAN with the channel's inner planes held. The barriers use this stack's line-up, HSE06 edges for the channel, and dielectric-dependent PBE0 edges for the vibrating glass. The channel is two mirrored halves, whose backs are capped with hydrogen and face each other across a gap.", "check_against_measurements": {"summary": "Barriers for holes were compared with 18 photoemission values from three groups, mostly of simple oxides on GaN. A change of insulator within one group's values was 0.63 eV off, against 1.03 eV for predicting no change, but among the metal oxides alone it was hardly better than predicting no change. Barriers for electrons failed the same check (1.6 eV off, no better than no change), and oxynitrides, the interface's own dipole and the other properties are unchecked.", "properties": {"barrier for holes": {"bar": "missed, with an error in a change of 0.63 eV, where 0.5 was allowed and predicting no change gives 1.03", "least_change_taken_as_resolved": "0.65 eV"}}, "failed": {"barrier for electrons": "an error in a change of 1.63 eV, against a bar of 0.50 and 1.60 for predicting no change"}}, "known_limit": "Against 12 measured cases on GaN and SiC, ten of this method's conduction edges were within about 0.8 eV, as often high as low. MgO's was about 3 eV too low, and that of an oxide of Al and Ti 1.5 eV too high. So a change in the barrier for electrons between insulators was no better than predicting none.", "caveats": ["By our own rule, a cell is partly crystallised if its cations' strongest Bragg peak is over half a perfect crystal's. Glassy ones have 0.15 to 0.4 of it, and some lie between.", "The hybrid's gaps of these glasses can miss those of real films by about 2 eV either way. Silica's is 9.9 eV against a measured 8.9 (Afanas'ev and Stesmans, 2000), and MgO's barriers on GaN are 2.3 eV for holes and 0.1 for electrons, against a measured 1.2 and 2.8 (Supardan and colleagues, 2019)."], "against_photoemission": "This very pair wasn't compared. In the check's La₂O₃ on GaN, the barrier for holes is 0.97 eV below one group's measured value. This design may miss by another amount.", "quench_ps": 13.8, "partly_crystallised": false, "strongest_bragg_peak_of_the_cations": 0.323, "barriers_ev": {"electrons": 1.592, "holes": 0.015}, "r2scan_gap_at_one_k_point_ev": 1.933, "largest_force_left_ev_angstrom": 0.142, "structure_from_learned_potential": {"lattice_angstrom": [[9.567, 5.524, 0.0], [-9.567, 5.524, 0.0], [0.0, 0.0, 49.946]], "sites_fractional": [["Ga", 0.007, 0.4988, 0.5634], ["Ga", 0.1664, 0.8308, 0.5625], ["Ga", 0.9965, 0.007, 0.5624], ["Ga", 0.1658, 0.3295, 0.5509], ["Ga", 0.3346, 0.6713, 0.5607], ["Ga", 0.3291, 0.1637, 0.5636], ["Ga", 0.4984, 0.4953, 0.5634], ["Ga", 0.6623, 0.8318, 0.5624], ["Ga", 0.5002, 0.0061, 0.5622], ["Ga", 0.6744, 0.3381, 0.5632], ["Ga", 0.8362, 0.6696, 0.564], ["Ga", 0.8304, 0.1635, 0.5535], ["N", 0.1659, 0.6651, 0.5486], ["N", 0.3312, 0.9999, 0.5492], ["N", 0.1665, 0.1635, 0.5473], ["N", 0.3333, 0.5001, 0.5486], ["N", 0.5, 0.8382, 0.5489], ["N", 0.501, 0.3301, 0.5505], ["N", 0.6648, 0.6637, 0.5501], ["N", 0.8288, 0.9965, 0.5477], ["N", 0.6672, 0.1699, 0.5484], ["N", 0.841, 0.504, 0.5502], ["N", 0.0003, 0.8389, 0.5505], ["N", 0.9981, 0.3308, 0.5472], ["Ga", 0.1664, 0.667, 0.5098], ["Ga", 0.3326, 0.9996, 0.5102], ["Ga", 0.1671, 0.1626, 0.5082], ["Ga", 0.3373, 0.5036, 0.5086], ["Ga", 0.5007, 0.8349, 0.5098], ["Ga", 0.5, 0.3327, 0.5107], ["Ga", 0.6672, 0.6661, 0.5106], ["Ga", 0.8328, 0.9971, 0.5085], ["Ga", 0.6638, 0.167, 0.5088], ["Ga", 0.8343, 0.5011, 0.5107], ["Ga", 0.9999, 0.8331, 0.5107], ["Ga", 0.9987, 0.3351, 0.5073], ["N", 0.0, 0.5, 0.4969], ["N", 0.1667, 0.8333, 0.4969], ["N", 0.0, 0.0, 0.4969], ["N", 0.1667, 0.3333, 0.4969], ["N", 0.3333, 0.6667, 0.4969], ["N", 0.3333, 0.1667, 0.4969], ["N", 0.5, 0.5, 0.4969], ["N", 0.6667, 0.8333, 0.4969], ["N", 0.5, 0.0, 0.4969], ["N", 0.6667, 0.3333, 0.4969], ["N", 0.8333, 0.6667, 0.4969], ["N", 0.8333, 0.1667, 0.4969], ["Ga", 0.0, 0.5, 0.4578], ["Ga", 0.1667, 0.8333, 0.4578], ["Ga", 0.0, 0.0, 0.4578], ["Ga", 0.1667, 0.3333, 0.4578], ["Ga", 0.3333, 0.6667, 0.4578], ["Ga", 0.3333, 0.1667, 0.4578], ["Ga", 0.5, 0.5, 0.4578], ["Ga", 0.6667, 0.8333, 0.4578], ["Ga", 0.5, 0.0, 0.4578], ["Ga", 0.6667, 0.3333, 0.4578], ["Ga", 0.8333, 0.6667, 0.4578], ["Ga", 0.8333, 0.1667, 0.4578], ["N", 0.1667, 0.6667, 0.4449], ["N", 0.3333, 1.0, 0.4449], ["N", 0.1667, 0.1667, 0.4449], ["N", 0.3333, 0.5, 0.4449], ["N", 0.5, 0.8333, 0.4449], ["N", 0.5, 0.3333, 0.4449], ["N", 0.6667, 0.6667, 0.4449], ["N", 0.8333, 1.0, 0.4449], ["N", 0.6667, 0.1667, 0.4449], ["N", 0.8333, 0.5, 0.4449], ["N", 0.0, 0.8333, 0.4449], ["N", 1.0, 0.3333, 0.4449], ["Ga", 0.1667, 0.6667, 0.4058], ["Ga", 0.3333, 1.0, 0.4058], ["Ga", 0.1667, 0.1667, 0.4058], ["Ga", 0.3333, 0.5, 0.4058], ["Ga", 0.5, 0.8333, 0.4058], ["Ga", 0.5, 0.3333, 0.4058], ["Ga", 0.6667, 0.6667, 0.4058], ["Ga", 0.8333, 1.0, 0.4058], ["Ga", 0.6667, 0.1667, 0.4058], ["Ga", 0.8333, 0.5, 0.4058], ["Ga", 0.0, 0.8333, 0.4058], ["Ga", 1.0, 0.3333, 0.4058], ["N", 0.0, 0.5, 0.3929], ["N", 0.1667, 0.8333, 0.3929], ["N", 0.0, 0.0, 0.3929], ["N", 0.1667, 0.3333, 0.3929], ["N", 0.3333, 0.6667, 0.3929], ["N", 0.3333, 0.1667, 0.3929], ["N", 0.5, 0.5, 0.3929], ["N", 0.6667, 0.8333, 0.3929], ["N", 0.5, 0.0, 0.3929], ["N", 0.6667, 0.3333, 0.3929], ["N", 0.8333, 0.6667, 0.3929], ["N", 0.8333, 0.1667, 0.3929], ["Ga", 0.0, 0.5, 0.3538], ["Ga", 0.1667, 0.8333, 0.3538], ["Ga", 0.0, 0.0, 0.3538], ["Ga", 0.1667, 0.3333, 0.3538], ["Ga", 0.3333, 0.6667, 0.3538], ["Ga", 0.3333, 0.1667, 0.3538], ["Ga", 0.5, 0.5, 0.3538], ["Ga", 0.6667, 0.8333, 0.3538], ["Ga", 0.5, 0.0, 0.3538], ["Ga", 0.6667, 0.3333, 0.3538], ["Ga", 0.8333, 0.6667, 0.3538], ["Ga", 0.8333, 0.1667, 0.3538], ["N", 0.1667, 0.6667, 0.3409], ["N", 0.3333, 1.0, 0.3409], ["N", 0.1667, 0.1667, 0.3409], ["N", 0.3333, 0.5, 0.3409], ["N", 0.5, 0.8333, 0.3409], ["N", 0.5, 0.3333, 0.3409], ["N", 0.6667, 0.6667, 0.3409], ["N", 0.8333, 1.0, 0.3409], ["N", 0.6667, 0.1667, 0.3409], ["N", 0.8333, 0.5, 0.3409], ["N", 0.0, 0.8333, 0.3409], ["N", 1.0, 0.3333, 0.3409], ["H", 0.3333, 1.0, 0.3205], ["H", 0.1667, 0.1667, 0.3205], ["H", 0.3333, 0.5, 0.3205], ["H", 0.5, 0.8333, 0.3205], ["H", 0.6667, 0.6667, 0.3205], ["H", 0.6667, 0.1667, 0.3205], ["H", 0.8333, 0.5, 0.3205], ["H", 0.0, 0.8333, 0.3205], ["H", 1.0, 0.3333, 0.3205], ["Ga", 0.0035, 0.5156, 0.0016], ["Ga", 0.1508, 0.8171, 0.0057], ["Ga", 0.0017, 0.0043, 0.0001], ["Ga", 0.1725, 0.334, 0.998], ["Ga", 0.3316, 0.6657, 0.9988], ["Ga", 0.3294, 0.1503, 0.999], ["Ga", 0.5032, 0.4976, 0.007], ["Ga", 0.6734, 0.8328, 0.9996], ["Ga", 0.4972, 0.989, 0.9986], ["Ga", 0.664, 0.3313, 0.9965], ["Ga", 0.8536, 0.6663, 0.0012], ["Ga", 0.8373, 0.1736, 0.9981], ["N", 0.1725, 0.6638, 0.016], ["N", 0.3286, 0.9853, 0.0132], ["N", 0.1716, 0.1684, 0.0124], ["N", 0.3369, 0.5014, 0.0123], ["N", 0.5029, 0.8267, 0.0124], ["N", 0.4961, 0.3249, 0.0116], ["N", 0.6771, 0.6631, 0.0118], ["N", 0.8348, 0.0056, 0.0122], ["N", 0.6625, 0.1639, 0.0106], ["N", 0.8266, 0.4901, 0.0134], ["N", 0.9973, 0.8393, 0.0155], ["N", 0.0067, 0.3427, 0.0108], ["Ga", 0.1678, 0.6655, 0.054], ["Ga", 0.334, 0.9988, 0.0523], ["Ga", 0.1675, 0.167, 0.0515], ["Ga", 0.3314, 0.5002, 0.0523], ["Ga", 0.5001, 0.8326, 0.0515], ["Ga", 0.4998, 0.3299, 0.0521], ["Ga", 0.6697, 0.6685, 0.0525], ["Ga", 0.8338, 0.0015, 0.0515], ["Ga", 0.6664, 0.1662, 0.0507], ["Ga", 0.8317, 0.4978, 0.0524], ["Ga", 0.9991, 0.8349, 0.0538], ["Ga", 0.0008, 0.3341, 0.0511], ["N", 0.0, 0.5, 0.0648], ["N", 0.1667, 0.8333, 0.0648], ["N", 0.0, 0.0, 0.0648], ["N", 0.1667, 0.3333, 0.0648], ["N", 0.3333, 0.6667, 0.0648], ["N", 0.3333, 0.1667, 0.0648], ["N", 0.5, 0.5, 0.0648], ["N", 0.6667, 0.8333, 0.0648], ["N", 0.5, 0.0, 0.0648], ["N", 0.6667, 0.3333, 0.0648], ["N", 0.8333, 0.6667, 0.0648], ["N", 0.8333, 0.1667, 0.0648], ["Ga", 0.0, 0.5, 0.104], ["Ga", 0.1667, 0.8333, 0.104], ["Ga", 0.0, 0.0, 0.104], ["Ga", 0.1667, 0.3333, 0.104], ["Ga", 0.3333, 0.6667, 0.104], ["Ga", 0.3333, 0.1667, 0.104], ["Ga", 0.5, 0.5, 0.104], ["Ga", 0.6667, 0.8333, 0.104], ["Ga", 0.5, 0.0, 0.104], ["Ga", 0.6667, 0.3333, 0.104], ["Ga", 0.8333, 0.6667, 0.104], ["Ga", 0.8333, 0.1667, 0.104], ["N", 0.1667, 0.6667, 0.1168], ["N", 0.3333, 1.0, 0.1168], ["N", 0.1667, 0.1667, 0.1168], ["N", 0.3333, 0.5, 0.1168], ["N", 0.5, 0.8333, 0.1168], ["N", 0.5, 0.3333, 0.1168], ["N", 0.6667, 0.6667, 0.1168], ["N", 0.8333, 1.0, 0.1168], ["N", 0.6667, 0.1667, 0.1168], ["N", 0.8333, 0.5, 0.1168], ["N", 0.0, 0.8333, 0.1168], ["N", 1.0, 0.3333, 0.1168], ["Ga", 0.1667, 0.6667, 0.156], ["Ga", 0.3333, 1.0, 0.156], ["Ga", 0.1667, 0.1667, 0.156], ["Ga", 0.3333, 0.5, 0.156], ["Ga", 0.5, 0.8333, 0.156], ["Ga", 0.5, 0.3333, 0.156], ["Ga", 0.6667, 0.6667, 0.156], ["Ga", 0.8333, 1.0, 0.156], ["Ga", 0.6667, 0.1667, 0.156], ["Ga", 0.8333, 0.5, 0.156], ["Ga", 0.0, 0.8333, 0.156], ["Ga", 1.0, 0.3333, 0.156], ["N", 0.0, 0.5, 0.1688], ["N", 0.1667, 0.8333, 0.1688], ["N", 0.0, 0.0, 0.1688], ["N", 0.1667, 0.3333, 0.1688], ["N", 0.3333, 0.6667, 0.1688], ["N", 0.3333, 0.1667, 0.1688], ["N", 0.5, 0.5, 0.1688], ["N", 0.6667, 0.8333, 0.1688], ["N", 0.5, 0.0, 0.1688], ["N", 0.6667, 0.3333, 0.1688], ["N", 0.8333, 0.6667, 0.1688], ["N", 0.8333, 0.1667, 0.1688], ["Ga", 0.0, 0.5, 0.208], ["Ga", 0.1667, 0.8333, 0.208], ["Ga", 0.0, 0.0, 0.208], ["Ga", 0.1667, 0.3333, 0.208], ["Ga", 0.3333, 0.6667, 0.208], ["Ga", 0.3333, 0.1667, 0.208], ["Ga", 0.5, 0.5, 0.208], ["Ga", 0.6667, 0.8333, 0.208], ["Ga", 0.5, 0.0, 0.208], ["Ga", 0.6667, 0.3333, 0.208], ["Ga", 0.8333, 0.6667, 0.208], ["Ga", 0.8333, 0.1667, 0.208], ["N", 0.1667, 0.6667, 0.2208], ["N", 0.3333, 1.0, 0.2208], ["N", 0.1667, 0.1667, 0.2208], ["N", 0.3333, 0.5, 0.2208], ["N", 0.5, 0.8333, 0.2208], ["N", 0.5, 0.3333, 0.2208], ["N", 0.6667, 0.6667, 0.2208], ["N", 0.8333, 1.0, 0.2208], ["N", 0.6667, 0.1667, 0.2208], ["N", 0.8333, 0.5, 0.2208], ["N", 0.0, 0.8333, 0.2208], ["N", 1.0, 0.3333, 0.2208], ["H", 0.3333, 1.0, 0.2412], ["H", 0.1667, 0.1667, 0.2412], ["H", 0.3333, 0.5, 0.2412], ["H", 0.5, 0.8333, 0.2412], ["H", 0.6667, 0.6667, 0.2412], ["H", 0.6667, 0.1667, 0.2412], ["H", 0.8333, 0.5, 0.2412], ["H", 0.0, 0.8333, 0.2412], ["H", 1.0, 0.3333, 0.2412], ["O", 0.8473, 0.8168, 0.7605], ["O", 0.1411, 0.3049, 0.7271], ["La", 0.5027, 0.234, 0.6258], ["O", 0.8505, 0.2071, 0.9617], ["La", 0.2902, 0.252, 0.7496], ["O", 0.4293, 0.7556, 0.7655], ["La", 0.6063, 0.4425, 0.6919], ["O", 0.4715, 0.9455, 0.7096], ["O", 0.7679, 0.9584, 0.7128], ["O", 0.5411, 0.1011, 0.7987], ["O", 0.3264, 0.0949, 0.9639], ["La", 0.8607, 0.8311, 0.693], ["O", 0.8137, 0.0951, 0.8247], ["O", 0.4123, 0.5435, 0.8544], ["La", 0.9095, 0.1531, 0.7446], ["La", 0.0685, 0.2874, 0.8121], ["O", 0.3405, 0.6614, 0.5974], ["La", 0.842, 0.0916, 0.8743], ["O", 0.2958, 0.9917, 0.6475], ["La", 0.0724, 0.8507, 0.7529], ["O", 0.4032, 0.2599, 0.711], ["O", 0.6609, 0.7403, 0.8147], ["La", 0.4263, 0.7169, 0.6867], ["O", 0.8741, 0.894, 0.8751], ["O", 0.3026, 0.0342, 0.7604], ["O", 0.0351, 0.4633, 0.5983], ["La", 0.0801, 0.364, 0.6822], ["O", 0.4206, 0.4911, 0.7594], ["O", 0.8276, 0.2788, 0.9022], ["La", 0.2138, 0.1664, 0.936], ["O", 0.1328, 0.5129, 0.8947], ["Ca", 0.9712, 0.5416, 0.7103], ["La", 0.337, 0.0409, 0.6936], ["La", 0.0868, 0.8958, 0.872], ["O", 0.3029, 0.5237, 0.6539], ["O", 0.7374, 0.5291, 0.8821], ["La", 0.44, 0.5331, 0.8053], ["O", 0.0946, 0.9252, 0.7079], ["La", 0.0434, 0.363, 0.9308], ["La", 0.2988, 0.3007, 0.8648], ["O", 0.9049, 0.1792, 0.6576], ["La", 0.6206, 0.4702, 0.9216], ["O", 0.2259, 0.5253, 0.8032], ["O", 0.0581, 0.1205, 0.7778], ["Ca", 0.772, 0.2559, 0.8017], ["O", 0.2907, 0.6637, 0.963], ["O", 0.5854, 0.6552, 0.6981], ["La", 0.3821, 0.8525, 0.6239], ["La", 0.8586, 0.9122, 0.93], ["La", 0.2341, 0.849, 0.9447], ["O", 0.6969, 0.9785, 0.9168], ["O", 0.6801, 0.8091, 0.9638], ["La", 0.2166, 0.5402, 0.753], ["O", 0.6643, 0.354, 0.9598], ["O", 0.8426, 0.6745, 0.601], ["O", 0.2967, 0.1551, 0.5998], ["La", 0.7006, 0.1025, 0.6842], ["O", 0.3275, 0.8317, 0.8252], ["O", 0.0714, 0.8633, 0.8051], ["La", 0.8865, 0.921, 0.8014], ["O", 0.4041, 0.323, 0.9079], ["O", 0.6998, 0.3388, 0.5995], ["O", 0.5061, 0.0379, 0.5986], ["O", 0.3243, 0.2952, 0.8138], ["La", 0.6537, 0.6967, 0.8655], ["O", 0.0131, 0.9942, 0.9642], ["La", 0.9182, 0.4762, 0.873], ["O", 0.8725, 0.2933, 0.7108], ["O", 0.8694, 0.8569, 0.647], ["O", 0.9935, 0.0559, 0.5974], ["La", 0.8878, 0.5071, 0.6271], ["Ca", 0.4795, 0.977, 0.7559], ["La", 0.1038, 0.6566, 0.8101], ["O", 0.0824, 0.6523, 0.7598], ["O", 0.9576, 0.3257, 0.7749], ["La", 0.2411, 0.4454, 0.6134], ["O", 0.1119, 0.9228, 0.9168], ["La", 0.3149, 0.7107, 0.8695], ["O", 0.8191, 0.6108, 0.7075], ["La", 0.6604, 0.1506, 0.9364], ["O", 0.2076, 0.588, 0.7082], ["O", 0.1927, 0.3353, 0.9616], ["La", 0.497, 0.7678, 0.9351], ["La", 0.6289, 0.7688, 0.7469], ["O", 0.566, 0.8873, 0.6541], ["O", 0.659, 0.4791, 0.6467], ["O", 0.6663, 0.8432, 0.5985], ["La", 0.6535, 0.6663, 0.6255], ["O", 0.0107, 0.6754, 0.9771], ["O", 0.0171, 0.1568, 0.9133], ["La", 0.3188, 0.0577, 0.8109], ["O", 0.3473, 0.8292, 0.9094], ["O", 0.7047, 0.9822, 0.7703], ["Ca", 0.8156, 0.0157, 0.6259], ["O", 0.0908, 0.6985, 0.8586], ["O", 0.4677, 0.4799, 0.5999], ["La", 0.5657, 0.9089, 0.815], ["O", 0.5738, 0.8572, 0.8607], ["O", 0.6238, 0.6739, 0.9133], ["O", 0.2772, 0.0832, 0.8559], ["O", 0.5643, 0.2074, 0.6708], ["O", 0.9311, 0.4267, 0.8289], ["O", 0.1687, 0.8169, 0.5993], ["La", 0.0955, 0.9483, 0.6219], ["O", 0.0704, 0.2172, 0.8555], ["O", 0.9887, 0.5028, 0.6653], ["O", 0.4881, 0.9597, 0.9618]]}, "structure_after_r2scan": {"lattice_angstrom": [[9.567, 5.524, 0.0], [-9.567, 5.524, 0.0], [0.0, 0.0, 49.946]], "sites_fractional": [["Ga", 0.0056, 0.5007, 0.5636], ["Ga", 0.1653, 0.8313, 0.5629], ["Ga", 0.9955, 0.0087, 0.5624], ["Ga", 0.1653, 0.3305, 0.5523], ["Ga", 0.3343, 0.673, 0.5613], ["Ga", 0.3278, 0.1639, 0.5635], ["Ga", 0.4973, 0.496, 0.5641], ["Ga", 0.6614, 0.8334, 0.5626], ["Ga", 0.4995, 0.007, 0.5629], ["Ga", 0.6733, 0.3389, 0.5634], ["Ga", 0.8343, 0.672, 0.5646], ["Ga", 0.8309, 0.1647, 0.5547], ["N", 0.1655, 0.6662, 0.5486], ["N", 0.3305, 0.0002, 0.5492], ["N", 0.1658, 0.1651, 0.5472], ["N", 0.3327, 0.5015, 0.5488], ["N", 0.4992, 0.8395, 0.5488], ["N", 0.5001, 0.3312, 0.5504], ["N", 0.6631, 0.6649, 0.5502], ["N", 0.8281, 0.9976, 0.5475], ["N", 0.6674, 0.1708, 0.5486], ["N", 0.8399, 0.506, 0.5502], ["N", 0.9997, 0.8402, 0.5504], ["N", 0.9979, 0.3323, 0.5474], ["Ga", 0.1664, 0.6672, 0.5101], ["Ga", 0.3325, 0.9995, 0.5105], ["Ga", 0.1671, 0.1634, 0.5086], ["Ga", 0.3369, 0.5034, 0.5092], ["Ga", 0.5005, 0.8351, 0.5102], ["Ga", 0.4999, 0.3329, 0.511], ["Ga", 0.6668, 0.6662, 0.511], ["Ga", 0.8326, 0.9974, 0.5089], ["Ga", 0.664, 0.167, 0.5093], ["Ga", 0.8343, 0.5017, 0.511], ["Ga", 0.9999, 0.8334, 0.5111], ["Ga", 0.9989, 0.335, 0.5079], ["N", 0.0, 0.5, 0.4969], ["N", 0.1667, 0.8333, 0.4969], ["N", 0.0, 0.0, 0.4969], ["N", 0.1667, 0.3333, 0.4969], ["N", 0.3333, 0.6667, 0.4969], ["N", 0.3333, 0.1667, 0.4969], ["N", 0.5, 0.5, 0.4969], ["N", 0.6667, 0.8333, 0.4969], ["N", 0.5, 0.0, 0.4969], ["N", 0.6667, 0.3333, 0.4969], ["N", 0.8333, 0.6667, 0.4969], ["N", 0.8333, 0.1667, 0.4969], ["Ga", 0.0, 0.5, 0.4578], ["Ga", 0.1667, 0.8333, 0.4578], ["Ga", 0.0, 0.0, 0.4578], ["Ga", 0.1667, 0.3333, 0.4578], ["Ga", 0.3333, 0.6667, 0.4578], ["Ga", 0.3333, 0.1667, 0.4578], ["Ga", 0.5, 0.5, 0.4578], ["Ga", 0.6667, 0.8333, 0.4578], ["Ga", 0.5, 0.0, 0.4578], ["Ga", 0.6667, 0.3333, 0.4578], ["Ga", 0.8333, 0.6667, 0.4578], ["Ga", 0.8333, 0.1667, 0.4578], ["N", 0.1667, 0.6667, 0.4449], ["N", 0.3333, 1.0, 0.4449], ["N", 0.1667, 0.1667, 0.4449], ["N", 0.3333, 0.5, 0.4449], ["N", 0.5, 0.8333, 0.4449], ["N", 0.5, 0.3333, 0.4449], ["N", 0.6667, 0.6667, 0.4449], ["N", 0.8333, 1.0, 0.4449], ["N", 0.6667, 0.1667, 0.4449], ["N", 0.8333, 0.5, 0.4449], ["N", 0.0, 0.8333, 0.4449], ["N", 1.0, 0.3333, 0.4449], ["Ga", 0.1667, 0.6667, 0.4058], ["Ga", 0.3333, 1.0, 0.4058], ["Ga", 0.1667, 0.1667, 0.4058], ["Ga", 0.3333, 0.5, 0.4058], ["Ga", 0.5, 0.8333, 0.4058], ["Ga", 0.5, 0.3333, 0.4058], ["Ga", 0.6667, 0.6667, 0.4058], ["Ga", 0.8333, 1.0, 0.4058], ["Ga", 0.6667, 0.1667, 0.4058], ["Ga", 0.8333, 0.5, 0.4058], ["Ga", 0.0, 0.8333, 0.4058], ["Ga", 1.0, 0.3333, 0.4058], ["N", 0.0, 0.5, 0.3929], ["N", 0.1667, 0.8333, 0.3929], ["N", 0.0, 0.0, 0.3929], ["N", 0.1667, 0.3333, 0.3929], ["N", 0.3333, 0.6667, 0.3929], ["N", 0.3333, 0.1667, 0.3929], ["N", 0.5, 0.5, 0.3929], ["N", 0.6667, 0.8333, 0.3929], ["N", 0.5, 0.0, 0.3929], ["N", 0.6667, 0.3333, 0.3929], ["N", 0.8333, 0.6667, 0.3929], ["N", 0.8333, 0.1667, 0.3929], ["Ga", 0.0, 0.5, 0.3538], ["Ga", 0.1667, 0.8333, 0.3538], ["Ga", 0.0, 0.0, 0.3538], ["Ga", 0.1667, 0.3333, 0.3538], ["Ga", 0.3333, 0.6667, 0.3538], ["Ga", 0.3333, 0.1667, 0.3538], ["Ga", 0.5, 0.5, 0.3538], ["Ga", 0.6667, 0.8333, 0.3538], ["Ga", 0.5, 0.0, 0.3538], ["Ga", 0.6667, 0.3333, 0.3538], ["Ga", 0.8333, 0.6667, 0.3538], ["Ga", 0.8333, 0.1667, 0.3538], ["N", 0.1667, 0.6667, 0.3409], ["N", 0.3333, 1.0, 0.3409], ["N", 0.1667, 0.1667, 0.3409], ["N", 0.3333, 0.5, 0.3409], ["N", 0.5, 0.8333, 0.3409], ["N", 0.5, 0.3333, 0.3409], ["N", 0.6667, 0.6667, 0.3409], ["N", 0.8333, 1.0, 0.3409], ["N", 0.6667, 0.1667, 0.3409], ["N", 0.8333, 0.5, 0.3409], ["N", 0.0, 0.8333, 0.3409], ["N", 1.0, 0.3333, 0.3409], ["H", 0.3333, 1.0, 0.3205], ["H", 0.1667, 0.1667, 0.3205], ["H", 0.3333, 0.5, 0.3205], ["H", 0.5, 0.8333, 0.3205], ["H", 0.6667, 0.6667, 0.3205], ["H", 0.6667, 0.1667, 0.3205], ["H", 0.8333, 0.5, 0.3205], ["H", 0.0, 0.8333, 0.3205], ["H", 1.0, 0.3333, 0.3205], ["Ga", 0.0037, 0.5159, 0.0012], ["Ga", 0.1503, 0.8174, 0.005], ["Ga", 0.0018, 0.005, 0.9997], ["Ga", 0.1721, 0.3346, 0.9979], ["Ga", 0.3317, 0.6674, 0.9986], ["Ga", 0.3297, 0.1517, 0.9987], ["Ga", 0.5035, 0.4987, 0.0065], ["Ga", 0.6736, 0.8334, 0.9994], ["Ga", 0.4983, 0.9911, 0.9986], ["Ga", 0.6651, 0.3338, 0.9966], ["Ga", 0.8533, 0.6675, 0.0008], ["Ga", 0.8373, 0.1757, 0.998], ["N", 0.1721, 0.6646, 0.0159], ["N", 0.3284, 0.9861, 0.013], ["N", 0.1717, 0.1691, 0.0125], ["N", 0.3372, 0.5026, 0.0123], ["N", 0.5036, 0.8282, 0.0125], ["N", 0.4962, 0.3261, 0.0119], ["N", 0.6771, 0.6638, 0.0122], ["N", 0.8351, 0.0071, 0.0121], ["N", 0.6631, 0.1659, 0.011], ["N", 0.8283, 0.4924, 0.0135], ["N", 0.9975, 0.8399, 0.0154], ["N", 0.007, 0.3433, 0.0111], ["Ga", 0.1677, 0.6658, 0.0536], ["Ga", 0.3337, 0.9985, 0.0519], ["Ga", 0.1675, 0.1671, 0.0512], ["Ga", 0.3315, 0.5004, 0.0519], ["Ga", 0.5001, 0.8328, 0.0512], ["Ga", 0.4997, 0.3301, 0.0518], ["Ga", 0.6699, 0.6684, 0.0522], ["Ga", 0.8338, 0.0018, 0.0512], ["Ga", 0.6663, 0.1665, 0.0505], ["Ga", 0.832, 0.4981, 0.0522], ["Ga", 0.9992, 0.8349, 0.0534], ["Ga", 0.001, 0.3345, 0.0509], ["N", 0.0, 0.5, 0.0648], ["N", 0.1667, 0.8333, 0.0648], ["N", 0.0, 0.0, 0.0648], ["N", 0.1667, 0.3333, 0.0648], ["N", 0.3333, 0.6667, 0.0648], ["N", 0.3333, 0.1667, 0.0648], ["N", 0.5, 0.5, 0.0648], ["N", 0.6667, 0.8333, 0.0648], ["N", 0.5, 0.0, 0.0648], ["N", 0.6667, 0.3333, 0.0648], ["N", 0.8333, 0.6667, 0.0648], ["N", 0.8333, 0.1667, 0.0648], ["Ga", 0.0, 0.5, 0.104], ["Ga", 0.1667, 0.8333, 0.104], ["Ga", 0.0, 0.0, 0.104], ["Ga", 0.1667, 0.3333, 0.104], ["Ga", 0.3333, 0.6667, 0.104], ["Ga", 0.3333, 0.1667, 0.104], ["Ga", 0.5, 0.5, 0.104], ["Ga", 0.6667, 0.8333, 0.104], ["Ga", 0.5, 0.0, 0.104], ["Ga", 0.6667, 0.3333, 0.104], ["Ga", 0.8333, 0.6667, 0.104], ["Ga", 0.8333, 0.1667, 0.104], ["N", 0.1667, 0.6667, 0.1168], ["N", 0.3333, 1.0, 0.1168], ["N", 0.1667, 0.1667, 0.1168], ["N", 0.3333, 0.5, 0.1168], ["N", 0.5, 0.8333, 0.1168], ["N", 0.5, 0.3333, 0.1168], ["N", 0.6667, 0.6667, 0.1168], ["N", 0.8333, 1.0, 0.1168], ["N", 0.6667, 0.1667, 0.1168], ["N", 0.8333, 0.5, 0.1168], ["N", 0.0, 0.8333, 0.1168], ["N", 1.0, 0.3333, 0.1168], ["Ga", 0.1667, 0.6667, 0.156], ["Ga", 0.3333, 1.0, 0.156], ["Ga", 0.1667, 0.1667, 0.156], ["Ga", 0.3333, 0.5, 0.156], ["Ga", 0.5, 0.8333, 0.156], ["Ga", 0.5, 0.3333, 0.156], ["Ga", 0.6667, 0.6667, 0.156], ["Ga", 0.8333, 1.0, 0.156], ["Ga", 0.6667, 0.1667, 0.156], ["Ga", 0.8333, 0.5, 0.156], ["Ga", 0.0, 0.8333, 0.156], ["Ga", 1.0, 0.3333, 0.156], ["N", 0.0, 0.5, 0.1688], ["N", 0.1667, 0.8333, 0.1688], ["N", 0.0, 0.0, 0.1688], ["N", 0.1667, 0.3333, 0.1688], ["N", 0.3333, 0.6667, 0.1688], ["N", 0.3333, 0.1667, 0.1688], ["N", 0.5, 0.5, 0.1688], ["N", 0.6667, 0.8333, 0.1688], ["N", 0.5, 0.0, 0.1688], ["N", 0.6667, 0.3333, 0.1688], ["N", 0.8333, 0.6667, 0.1688], ["N", 0.8333, 0.1667, 0.1688], ["Ga", 0.0, 0.5, 0.208], ["Ga", 0.1667, 0.8333, 0.208], ["Ga", 0.0, 0.0, 0.208], ["Ga", 0.1667, 0.3333, 0.208], ["Ga", 0.3333, 0.6667, 0.208], ["Ga", 0.3333, 0.1667, 0.208], ["Ga", 0.5, 0.5, 0.208], ["Ga", 0.6667, 0.8333, 0.208], ["Ga", 0.5, 0.0, 0.208], ["Ga", 0.6667, 0.3333, 0.208], ["Ga", 0.8333, 0.6667, 0.208], ["Ga", 0.8333, 0.1667, 0.208], ["N", 0.1667, 0.6667, 0.2208], ["N", 0.3333, 1.0, 0.2208], ["N", 0.1667, 0.1667, 0.2208], ["N", 0.3333, 0.5, 0.2208], ["N", 0.5, 0.8333, 0.2208], ["N", 0.5, 0.3333, 0.2208], ["N", 0.6667, 0.6667, 0.2208], ["N", 0.8333, 1.0, 0.2208], ["N", 0.6667, 0.1667, 0.2208], ["N", 0.8333, 0.5, 0.2208], ["N", 0.0, 0.8333, 0.2208], ["N", 1.0, 0.3333, 0.2208], ["H", 0.3333, 1.0, 0.2412], ["H", 0.1667, 0.1667, 0.2412], ["H", 0.3333, 0.5, 0.2412], ["H", 0.5, 0.8333, 0.2412], ["H", 0.6667, 0.6667, 0.2412], ["H", 0.6667, 0.1667, 0.2412], ["H", 0.8333, 0.5, 0.2412], ["H", 0.0, 0.8333, 0.2412], ["H", 1.0, 0.3333, 0.2412], ["O", 0.8606, 0.8371, 0.7602], ["O", 0.1309, 0.3128, 0.7278], ["La", 0.497, 0.2457, 0.6254], ["O", 0.8499, 0.2191, 0.9623], ["La", 0.2834, 0.2603, 0.7499], ["O", 0.421, 0.7553, 0.743], ["La", 0.6069, 0.4574, 0.6921], ["O", 0.4669, 0.9747, 0.7071], ["O", 0.746, 0.9589, 0.7133], ["O", 0.535, 0.1063, 0.797], ["O", 0.3284, 0.1001, 0.9638], ["La", 0.8545, 0.8462, 0.6929], ["O", 0.7941, 0.1265, 0.8282], ["O", 0.3994, 0.5478, 0.8552], ["La", 0.8948, 0.1509, 0.7454], ["La", 0.045, 0.297, 0.8122], ["O", 0.3405, 0.6677, 0.5977], ["La", 0.8365, 0.0927, 0.8745], ["O", 0.2858, 0.995, 0.647], ["La", 0.0722, 0.8543, 0.7505], ["O", 0.4015, 0.2808, 0.711], ["O", 0.6595, 0.742, 0.816], ["La", 0.4242, 0.7397, 0.6921], ["O", 0.8648, 0.8924, 0.8773], ["O", 0.2992, 0.0426, 0.7586], ["O", 0.0292, 0.4643, 0.5983], ["La", 0.074, 0.3713, 0.6825], ["O", 0.423, 0.5007, 0.7607], ["O", 0.827, 0.2865, 0.9025], ["La", 0.2131, 0.1696, 0.9355], ["O", 0.1272, 0.517, 0.8941], ["Ca", 0.9539, 0.5381, 0.7112], ["La", 0.3301, 0.0625, 0.6927], ["La", 0.0837, 0.9079, 0.8706], ["O", 0.2914, 0.5306, 0.6536], ["O", 0.736, 0.5349, 0.8826], ["La", 0.4332, 0.5351, 0.807], ["O", 0.088, 0.9501, 0.7073], ["La", 0.0423, 0.3667, 0.93], ["La", 0.2874, 0.298, 0.864], ["O", 0.9024, 0.1825, 0.6582], ["La", 0.6151, 0.4704, 0.9213], ["O", 0.2211, 0.5317, 0.8006], ["O", 0.0516, 0.1369, 0.7792], ["Ca", 0.7524, 0.2806, 0.8033], ["O", 0.2922, 0.6691, 0.9631], ["O", 0.5819, 0.6599, 0.6969], ["La", 0.3812, 0.8583, 0.6253], ["La", 0.8585, 0.909, 0.9293], ["La", 0.2347, 0.8544, 0.9438], ["O", 0.7012, 0.9854, 0.9185], ["O", 0.6809, 0.8034, 0.9641], ["La", 0.2123, 0.5452, 0.7507], ["O", 0.6632, 0.3613, 0.9604], ["O", 0.8373, 0.6823, 0.6011], ["O", 0.2907, 0.1566, 0.5992], ["La", 0.6935, 0.1148, 0.6835], ["O", 0.3318, 0.8341, 0.8239], ["O", 0.072, 0.8725, 0.8047], ["La", 0.8883, 0.9258, 0.8013], ["O", 0.3994, 0.3246, 0.9071], ["O", 0.6956, 0.3423, 0.5994], ["O", 0.5037, 0.0409, 0.5988], ["O", 0.3414, 0.3044, 0.8151], ["La", 0.6494, 0.6973, 0.8656], ["O", 0.0128, 0.9962, 0.9641], ["La", 0.9163, 0.4865, 0.8729], ["O", 0.8615, 0.294, 0.7115], ["O", 0.8656, 0.8635, 0.6465], ["O", 0.9902, 0.0617, 0.5969], ["La", 0.88, 0.5145, 0.627], ["Ca", 0.4793, 0.9796, 0.7531], ["La", 0.1028, 0.6681, 0.8097], ["O", 0.0797, 0.6566, 0.7601], ["O", 0.9189, 0.3115, 0.7759], ["La", 0.2349, 0.4496, 0.6142], ["O", 0.11, 0.926, 0.9164], ["La", 0.3134, 0.7161, 0.869], ["O", 0.8189, 0.6306, 0.7103], ["La", 0.6595, 0.1566, 0.936], ["O", 0.1862, 0.591, 0.706], ["O", 0.1924, 0.3374, 0.9617], ["La", 0.5003, 0.7748, 0.9347], ["La", 0.628, 0.7526, 0.7468], ["O", 0.5636, 0.8919, 0.6544], ["O", 0.6549, 0.491, 0.6463], ["O", 0.6644, 0.8505, 0.5983], ["La", 0.6428, 0.6755, 0.6272], ["O", 0.0119, 0.6772, 0.9767], ["O", 0.0242, 0.1663, 0.9119], ["La", 0.3179, 0.0676, 0.8098], ["O", 0.3501, 0.8349, 0.9099], ["O", 0.6824, 0.9574, 0.7723], ["Ca", 0.8133, 0.0223, 0.6263], ["O", 0.0903, 0.7091, 0.8588], ["O", 0.4654, 0.4802, 0.6003], ["La", 0.5753, 0.9294, 0.817], ["O", 0.5759, 0.8641, 0.8626], ["O", 0.6212, 0.6755, 0.9138], ["O", 0.2838, 0.0887, 0.8559], ["O", 0.5557, 0.2209, 0.6694], ["O", 0.9316, 0.4454, 0.8285], ["O", 0.1622, 0.8143, 0.5993], ["La", 0.0874, 0.946, 0.6217], ["O", 0.0563, 0.1804, 0.8508], ["O", 0.9594, 0.4966, 0.6661], ["O", 0.4928, 0.9656, 0.9621]]}, "definitions": "The barrier for holes is the channel's valence edge less the insulator's, and that for electrons is the insulator's conduction edge less the channel's. By our own rule, the glass's valence edge passes over one filled level for every 20 anions, which in oxides usually puts it 0.2 to 0.7 eV under the highest, and with nitrogen can put it further. Its conduction edge passes over up to as many empty levels that are spread over fewer than ten atoms.", "run_times": ["r²SCAN and HSE06 on the channel's crystal (4 atoms): 11 s on 16 vCPUs (Intel Xeon).", "melt, quench and vibrations of the glass with PET-MAD, 6 runs (93 atoms): 1,670 to 1,795 s each on 4 vCPUs (AMD EPYC).", "r²SCAN relaxation of the glass in the DFT code, 6 runs (93 atoms): 299 to 1,258 s each on 16 vCPUs (AMD EPYC, Intel Xeon).", "levels of the glass in the DFT code, once with HSE06 and twice with dielectric-dependent PBE0, 6 runs (93 atoms): 325 to 815 s each on 16 vCPUs (AMD EPYC, Intel Xeon).", "melt and quench of the insulator on the channel with PET-MAD, 10 runs (275 atoms): 1,062 to 3,047 s each on 16 vCPUs (AMD EPYC).", "r²SCAN relaxation of the stack in the DFT code, 10 runs (365 atoms): 482 to 2,438 s each on 16 vCPUs (AMD EPYC, Intel Xeon)."]}